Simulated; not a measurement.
{"property": "XPS core-level shifts at a defect", "host": "wurtzite GaN", "formula": "GaN", "space_group": "P6_3mc", "defect": "Be on a site of Ga next to P on a site of N", "symbol": "Be_Ga–P_N(+1)", "charge": 1, "series": ["Core-level shifts of Be in wurtzite GaN", "Core-level shifts of P in wurtzite GaN", "Core-level shifts of the host's atoms around a guest on a site of Ga next to P on a site of N in wurtzite GaN"], "method": "Every value is calculated by DFT, and not measured, in the plane-wave PAW program VASP 6.6.1. The cell has 156 sites, on a lattice from r²SCAN in our DFT code, with one mean-value k-point, a cutoff of 410 eV, a finer grid for the density than usual and the PAW files Be_GW, Ga_d_GW, N and P_GW. The start is the lowest state of this charge in an earlier search of many sites, shapes and spins, in r²SCAN and HSE06. Its relaxation is in the meta-GGA r²SCAN, as a closed shell. That state's bonds, charges and core levels are used to choose at most three atoms, within 5.5 Å of the defect. On that structure, r²SCAN, the screened hybrid HSE06 and the GGA PBEsol give each one's binding energy as the difference of two total energies (ΔSCF), without and with a whole core hole. Its electron leaves the cell, the valence electrons relax, and the atoms and the other core electrons are held. The hole has no spin, and there is no spin–orbit coupling. Such an energy holds a constant of the PAW file, so only its shift is given, from a reference in the same supercell. Our own code aligns each cell with the perfect one by its far atoms' core levels, and takes out the potential of a charged defect's images, as Kumagai and Oba's point charges (Phys. Rev. B 89, 195205) in the crystal's calculated static permittivity. Bader charges are from critic2, with the smooth valence density summed in the whole density's basins, so they can differ from all-electron ones. The warm-ups start from neutral atoms' density, which in a charged cell draws a harmless warning from VASP's mixer (BRMIX).", "definitions": "A positive shift is to a higher binding energy. It's that between two peaks of one sample, with one Fermi level, in the limit of few defects. A defect that moves the Fermi level also moves all the peaks together, which isn't counted. A charged defect's own potential is counted, with no screening by free carriers or by a nearby defect of the other sign. The initial-state part is from the Kohn–Sham core level in the ground state, and the screening part is the rest, which is negative where the electrons screen the hole better than at the reference. The final state is the one that an SCF with a closed shell reached, and there are no satellites, widths or intensities. Few atoms lie beside a dilute defect, so a shift doesn't show that its peak could be seen. A small v is a vacancy.", "lab_check": "This method missed its lab check, whose mark was a mean miss of 25%. On 36 shifts of a host's atom with one or two known bonds changed, r²SCAN's mean miss was 0.63 eV, or 56% of the measured shifts' mean size (59% in HSE06 and 52% in PBEsol). Of the 34 that were measured at 0.3 eV or more, it gave 33 the right sign and 1 almost no shift, but it gave the smaller shift of Si–H in silicon the wrong sign. All are lines of O, C, Si, Ge or As, so no metal's line was checked, and none was measured at a lone defect in a bulk crystal. They are of the same bond at a surface, at an interface or in a film, where its strain, screening and charge differ. Our shift was too large in 13 of the 14 where our defect was charged (mostly O–H), and too small in 15 of the 22 where it was neutral. On 6 shifts between two forms of a guest, mostly in heavily doped or implanted samples, r²SCAN's mean miss was 2.55 eV (89%), with every sign right. Most of that miss is from two shifts in SiO₂ between forms of opposite charge, which it made about 2.5 times too large.", "known_error": "In our tests in r²SCAN, a cell about twice as large moved 35 shifts at 16 charged defects by a mean 0.02 eV (1.5% of their mean size) and at most 0.08, and 12 shifts at 6 neutral ones by a mean 0.04 eV (6%) and at most 0.15, at a deep defect in silicon. A cutoff of 600 eV with harder PAW files for the light elements moved 20 shifts by a mean 0.01 eV (0.7%). Like atoms' core levels in the perfect cells differ by up to 0.04 eV, and mostly by under 0.01, so a shift of under 0.1 eV means little. Searching 61 defects again, with three times the random moves, found a lower state at 7 of their 183 stable charges (4%).", "notes": ["For Be 1s, r²SCAN's initial-state shifts are rough, and so are its screening parts. The whole shifts aren't affected.", "In our tests on a few gas molecules, the frozen core of this PAW file for P made P 2p shifts about 8% larger than all-electron ΔSCF's in PySCF."], "lines": [{"line": "Be 1s", "atom": "Be1", "which": "the defect's own Be", "neighbours_in_r²SCAN": "3 N at 1.68 to 1.73 Å and 1 P at 2.14 Å", "Bader_charge_in_r²SCAN_e": 1.68, "against": "the line of Be_Ga(-1) in the same crystal", "shift_eV": {"r²SCAN": 0.68, "HSE06": 0.74, "PBEsol": 0.66}, "agreement_between_methods": "The three methods agree on the sign. They span 0.08 eV, or 12% of their mean size.", "alignment_and_images_included_in_r²SCAN_eV": 0.71, "reference_sites_in_r²SCAN": [{"neighbours": "4 N at 1.82 to 1.83 Å", "Bader_charge_e": 1.71}]}, {"line": "P 2p", "atom": "P2", "which": "the defect's own P", "neighbours_in_r²SCAN": "1 N at 1.89 Å, 1 Be at 2.14 Å and 3 Ga at 2.24 to 2.49 Å", "Bader_charge_in_r²SCAN_e": -0.35, "against": "the line of P_Ga(+2) in the same crystal", "shift_eV": {"r²SCAN": -4.46, "HSE06": -4.51, "PBEsol": -4.12}, "agreement_between_methods": "The three methods agree on the sign. They span 0.39 eV, or 9% of their mean size.", "parts_in_r²SCAN_eV": {"initial_state": -3.87, "screening": -0.59}, "alignment_and_images_included_in_r²SCAN_eV": -0.34, "reference_sites_in_r²SCAN": [{"neighbours": "4 N at 1.69 to 1.70 Å", "Bader_charge_e": 3.33}]}, {"line": "N 1s", "atom": "N5", "which": "the N whose bonds the defect changes most, or one of several such, which is on or near a site of its own, 1.7 Å from the nearest part of the defect", "neighbours_in_r²SCAN": "1 Be at 1.73 Å, 1 P at 1.89 Å and 2 Ga at 2.04 to 2.05 Å", "Bader_charge_in_r²SCAN_e": -1.73, "against": "the line of N in the perfect crystal", "shift_eV": {"r²SCAN": 1.04, "HSE06": 1.12, "PBEsol": 0.95}, "agreement_between_methods": "The three methods agree on the sign. They span 0.17 eV, or 16% of their mean size.", "parts_in_r²SCAN_eV": {"initial_state": 1.26, "screening": -0.22}, "alignment_and_images_included_in_r²SCAN_eV": 0.32, "reference_sites_in_r²SCAN": [{"neighbours": "4 Ga at 1.95 Å", "Bader_charge_e": -1.61}]}], "structure_in_r²SCAN": {"shape": "One Be lies 0.55 Å from a 4-fold site of Ga, with 3 N at 1.68 to 1.73 Å and 1 P at 2.14 Å. One P lies 0.54 Å from a 4-fold site of N, with 1 N at 1.89 Å, 1 Be at 2.14 Å and 3 Ga at 2.24 to 2.49 Å. Those two atoms are 2.14 Å apart. Of the host's other atoms, these have drawn apart: Ga–N from 1.95 to 2.89 Å.", "largest_force_eV_per_Å": 0.03, "triplet_above_the_closed_shell_at_this_structure_and_k_point_eV": 1.99, "nearest_and_most_shifted_atoms": {"columns": "atom, x, y and z (Å from the defect's middle), Bader charge (e), and initial-state shift (eV; Be 1s, Ga 2p, N 1s and P 2p) from its own site in the perfect crystal, or for one of the defect's own atoms from its reference", "rows": ["Be1 0.659 0.688 0.492 +1.68 +0.73", "P2 -0.659 -0.688 -0.492 -0.35 -3.87", "N3 0.453 2.119 -0.357 -1.78 -0.01", "N4 0.443 0.376 2.128 -1.78 -0.02", "N5 1.228 -0.648 -0.443 -1.73 +1.26", "Ga6 -1.181 -2.715 0.295 +1.43 +0.43", "Ga7 -1.184 -0.626 -2.672 +1.45 +0.41", "Ga8 -2.770 0.398 0.272 +1.48 +0.83", "Ga9 1.992 3.116 0.233 +1.61 +0.28", "Ga10 0.400 2.171 2.837 +1.61 +0.17", "Ga11 1.964 -0.608 2.794 +1.62 +0.31", "Ga12 -1.144 3.053 0.230 +1.62 +0.22", "N13 0.400 -3.546 -0.441 -1.60 +0.09", "N14 0.397 0.364 -3.165 -1.60 +0.06", "Ga15 3.789 0.459 0.310 +1.52 +1.35", "Ga16 1.857 -0.600 -2.393 +1.60 +0.53", "Ga17 1.852 -2.475 0.227 +1.60 +0.55", "N18 3.589 0.304 2.177 -1.59 +0.68", "N19 3.582 2.174 -0.426 -1.59 +0.65", "N20 -4.281 -0.614 -0.431 -1.59 +0.61", "N21 5.154 -0.615 -0.424 -1.59 +0.70"]}, "references": {"Be_Ga(-1)": "One Be lies on a 4-fold site of Ga, with 4 N at 1.82 to 1.83 Å.", "P_Ga(+2)": "One P lies on a 4-fold site of Ga, with 4 N at 1.69 to 1.70 Å."}, "primitive_cell_Å": ["3.1839 0.0000 0.0000", "-1.5920 2.7574 0.0000", "0.0000 0.0000 5.1846"], "supercell_matrix": [[3, -1, 1], [-2, -3, 2], [1, -2, -2]], "nearest_image_Å": 12.6}, "run_times": ["r²SCAN relaxation in VASP, with core levels and a triplet's single point, 3 runs (156 atoms): 953 to 1,752 s each on 16 vCPUs (AMD EPYC).", "r²SCAN relaxation of the perfect cell in VASP, with core levels (156 atoms): 701 s on 16 vCPUs (AMD EPYC).", "r²SCAN single point in VASP, and its Bader charges in critic2, 4 runs (156 atoms): 542 to 612 s each on 16 vCPUs (AMD EPYC, Intel Xeon).", "r²SCAN single points without a core hole and with each, in VASP, from a semilocal warm-up, 4 runs (156 atoms): 570 to 1,887 s each on 16 vCPUs (AMD EPYC, Intel Xeon).", "HSE06 single point without a core hole, in VASP, from a semilocal warm-up, 4 runs (156 atoms): 2,185 to 3,015 s each on 16 vCPUs (AMD EPYC, Intel Xeon).", "HSE06 single point with a core hole, in VASP, from a semilocal warm-up, 6 runs (156 atoms): 1,786 to 4,526 s each on 16 vCPUs (AMD EPYC, Intel Xeon).", "PBEsol single points without a core hole and with each, in VASP, from a semilocal warm-up, 4 runs (156 atoms): 486 to 965 s each on 16 vCPUs (AMD EPYC).", "PBEsol single point without a core hole, in VASP, from a semilocal warm-up (156 atoms): 181 s on 16 vCPUs (Intel Xeon)."]}